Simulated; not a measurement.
{"title": "A matched pair for the selective deposition of HfO₂: Hf(NMe₂)₄, with pyrrole as the inhibitor, on W(110) and on Si₃N₄", "precursor": "Hf(NMe₂)₄ [tetrakis(dimethylamido)hafnium]", "inhibitor": "pyrrole", "co-reactant": "H₂O [water]", "series": ["Selective deposition: each precursor, after pyrrole, on two surfaces. The first is bare W(110), and the second is amorphous Si₃N₄ with 4.3 NH₂ and 4.3 NH per nm²", "Selective deposition: Hf(NMe₂)₄ [tetrakis(dimethylamido)hafnium], after each inhibitor, on two surfaces. The first is bare W(110), and the second is amorphous Si₃N₄ with 4.3 NH₂ and 4.3 NH per nm²"], "method": "Plane-wave PAW DFT, on periodic slabs. Learned potentials quenched any glass and proposed the poses and paths, and r²SCAN+rVV10 refined the lowest, so it gives the structures, bond lengths and charges. The other functionals' energies are single points on those structures, with hybrids only where the slab has a gap. A lower pose or path may exist, and only a few sorts of first reaction were searched. On a layer those were up to three sorts at what is left of the surface, and one attack on the inhibitor.", "known_errors": "Such calculations failed our test of whether they predict a measured selectivity. A kinetic rule, which we fixed beforehand, turned their energies into a call of growth on one surface, on the other, or with no selectivity. It was right for 22 of 50 published cases (44%), where always saying “no selectivity” is right for 25. Of the 25 selective cases it got 6 and had 3 backwards, and it called 9 of the other 25 selective. Where all the functionals agreed it was right for 19 of 38. On 24 further cases it got 11, as does that same guess. This tests the slabs, the energies and that rule together, and says nothing of any one energy's accuracy. The simpler comparisons of rates that are given here weren't tested themselves, and neither they nor the methods' agreement should be read as a forecast of whether or where a film grows. Each surface is one small, ideal patch, which is taken to stay as it is. A rate is that of the most reactive site that was found, however scarce, so a face with few such sites can seem as reactive as one with many. Steps, grain boundaries, dirt, later reactions, the precursor's decomposition in the gas and the growth of nuclei are left out, so a ratio of first steps' rates isn't a film's selectivity. This method's transition states missed our check against measurements: r²SCAN+rVV10 put 18 of 19, mostly of small molecules on silicon and metals, lower against the gas than experiments do, and was off by 0.38 eV on average (76% of their mean size, or 3.7 decades in a rate at 250 °C), and rev-vdW-DF2 by 0.30 eV (59%). A second check judged r²SCAN+rVV10's mean errors by pass marks that we fixed beforehand. Its measurements are mostly of small molecules, and its desorptions mostly of weakly bound ones, near 200 K. The 55 free-energy barriers to desorption from metals were 22% off, mostly too high, which passes, but is no better than guessing one value for all (rev-vdW-DF2 was 30% off, mostly too low, and misses). Without Au and Ag r²SCAN+rVV10's error is 32%, which would miss. The 31 on bare oxides and graphite were 18% off, which passes (rev-vdW-DF2 was 29% off, and misses). The 20 prefactors of desorption were 1.5 decades off, mostly too high, which only just passes, but is no better than guessing one value for all. The 16 free-energy barriers to a first reaction on metals were 26% off, mostly too low, which misses (rev-vdW-DF2 was 26% off, mostly too low, and misses). The 14 free-energy barriers to a layer's decomposition on metals were 51% off, mostly too high, which misses, and is no better than guessing one value for all (rev-vdW-DF2 was 50% off, and misses). The worst was four times too high, in a perfect layer that left its fragments no free site, and 3 more layers gave no value. The 10 chances that a precursor reacts at a collision were 4.2 decades off, too high in 8, which misses, and is no better than guessing one value for all (rev-vdW-DF2 was 4.0 decades off, too high in 8, and misses). About half of those references are our estimates from the dose that saturates a face, whereas the calculation is for its best site. The 12 chances that H₂ or CH₄ reacts at a collision with a metal were 1.6 decades off, too high in 12, which passes (rev-vdW-DF2 was 1.0 decades off, too high in 10, and passes). The 43 full layers' densities were 27% off, which misses. On metals the outcome was right for 42 of 43 molecules that react on heating, and 18 of 27 that leave whole, which misses. Another 5 of its slowest cases hadn't ended. No rate was checked for a precursor of Mo, Ru or Hf, on a native oxide, or for any precursor on a layer. The Si₃N₄ slab isn't in its lowest form. The values here count from the slab as it was prepared, unless they say otherwise.", "definitions": "Energies are electronic ones, in eV, with no zero-point term. A binding energy, a top and a reaction energy count from the surface and the molecule apart, and are negative where they lie lower. A reaction's top is its highest saddle, or what stands in for one, and its products may lie higher still. Its barrier is that top above the whole molecule's bound state, as it's given. No barrier was searched between that state and the gas or a path's start, so the desorption barrier is taken as the binding's size. A reaction's values are those of the site where its path was followed, and its product may lie lower at another. A table of the fastest reaction's rates takes each method's own fastest at each temperature. But on a layer each reaction's way in from the gas was followed too, and gives the top where it's the harder step. A layer's loss counts from the intact layer, with any co-reactant apart. It's that of one of the better-held molecules, so a weaker one may go sooner, and the last ones later. A method that has no value for it is given r²SCAN+rVV10's in the fates. Those and the uptakes are a freshly dosed layer's, before any co-reactant. A star marks what is bound to the surface, and ·H a molecule or ligand that has taken up a hydrogen.", "rates": {"about": "Rates are by transition-state theory, from each named method's energies on r²SCAN+rVV10's structures, with a value for each temperature. The spread is the range of the methods' logarithms. rev-vdW-DF2 and optB88-vdW are close kin, so their agreement shows little. Gases are ideal, with their translation, rigid rotation, symmetry number and spin. Calculated vibrations are r²SCAN+rVV10's harmonic ones, of the whole molecule and of the surface's light atoms that it engages. A small imaginary one counts as real, and any under 50 cm⁻¹ is raised to that. Estimated vibrations come from a rule of ours, which turns a gas's rigid motions into soft vibrations and is fitted to calculated ones, so their prefactors are only typical ones. On 919 calculated states, most of them outside that fit, it misses the free energy's thermal part by 12% on average (about 13-fold in a rate at 280 °C), and by far more with bulky ligands, so it's shifted to match a like calculated state where there is one. For a bulky precursor that is bonded or reacting on an insulator's layer, that shift instead comes from fits of ours to how tightly its structure is held, made on about 4,000 calculated states. With each face left out in turn, they miss those states' thermal part by 5% on average (about threefold in a rate at 250 °C). They're less sure in the most crowded states, and at a top that is no saddle. On a conductor's layer the same fits are used, and are less sure, since they were made on insulators. They're corrected there by half of their mean miss on the clean face, for that precursor or else for others. Every site is taken to cover 0.2 nm², to match the calculated one, to ignore its neighbours and to trap each molecule that strikes it while it's empty. Desorption follows from that by detailed balance. “At once” marks a constant over kT/h, about 10¹³ s⁻¹, where this theory fails and no spread is given. A reaction's rate is how fast an unreacted site is converted for good, if that were its only reaction. A product can fall back until its by-product leaves, or until a further step uses it up, which is assumed to take a second. Only the time that a site spends unreacted is counted, so a rate can exceed that step's. A layer's group that leaves as a molecule counts as lost only once it's in the gas. An H atom that splits off an arriving molecule on a metal is assumed not to return. The rate includes the wait for a molecule, so it can't exceed the collisions, and methods that all reach that limit may still differ on the barrier. Tunnelling, other conformers and a weakly bound molecule's free gliding are left out, so the spread isn't the whole error. These are single steps on an ideal face, and not rates of growth.", "celsius": [150, 250, 350], "pressures_Pa": {"precursor": 10, "inhibitor": 100, "co-reactant": 100}}, "surfaces": {"W(110)": {"is": "bare W(110)", "work_function_eV": {"r²SCAN+rVV10": 4.99}}, "Si₃N₄": {"is": "amorphous Si₃N₄ with 4.3 NH₂ and 4.3 NH per nm²", "note": "This is one patch of 1.2 nm² of one glass, whose sites differ from each other and from other patches'. Its top has tetrahedra that share an edge, which may be unusually reactive.", "slab's_band_edges_from_the_vacuum_eV": {"r²SCAN+rVV10": {"highest_filled": -4.53, "lowest_empty": -0.76}, "HSE06-D3(BJ)": {"highest_filled": -5.15, "lowest_empty": -0.75}}}}, "precursor_on_the_clean_surfaces": {"W(110)": {"cell": "1.13 nm², 64 atoms before the gas, 3×3 k-points and 510 eV", "whole_molecule": {"held_by": "3 bonds between its Hf and the face's W and 3 bonds between its N and the face's W", "shortest_distances_Å": {"its Hf to the face's W": 2.97, "its N to the face's W": 2.3}, "its_most_stretched_bond": "Hf–N, by 7%", "bader_charge_of_the_bound_molecule_e": -0.37, "binding_energy_eV": {"r²SCAN+rVV10": -4.02, "rev-vdW-DF2": -3.41, "optB88-vdW": -3.36, "spread": "0.66 eV (16%)"}, "vibrations": "calculated", "desorption": {"log10_prefactor_per_second_at_250_C": 23.8, "log10_rate_constant_per_second": {"r²SCAN+rVV10": [-23.7, -14.6, -8.5], "rev-vdW-DF2": [-16.6, -8.8, -3.6], "optB88-vdW": [-15.9, -8.3, -3.2], "spread": [7.8, 6.3, 5.3]}}}, "fastest_reaction_by_r²SCAN+rVV10_at_250_C": {"equation": "Hf(NMe₂)₄ → C₈H₂₃HfN₄* + H*, by C–H scission", "sort": "scission of one of its C–H bonds", "lengths_at_its_top_Å": {"C–H, parting": 1.48}, "bader_charge_of_the_gas's_atoms_at_its_end_e": -1.24, "barrier_eV": {"r²SCAN+rVV10": 0.4, "rev-vdW-DF2": 0.37, "optB88-vdW": 0.44, "spread": "0.07 eV (18%)"}, "top_eV": {"r²SCAN+rVV10": -3.62, "rev-vdW-DF2": -3.04, "optB88-vdW": -2.92, "spread": "0.70 eV (19%)"}, "reaction_energy_eV": {"r²SCAN+rVV10": -4.89, "rev-vdW-DF2": -4.13, "optB88-vdW": -3.96, "spread": "0.93 eV (19%)"}, "vibrations": "calculated", "log10_prefactor_per_second_at_250_C": 13.2}, "log10_rate_of_the_fastest_reaction_per_site_per_second": {"r²SCAN+rVV10": [4.1, 4.1, 4.0], "rev-vdW-DF2": [4.1, 4.1, 4.0], "optB88-vdW": [4.1, 4.1, 4.0], "spread": [0.0, 0.0, 0.0]}, "other_reactions": [{"equation": "Hf(NMe₂)₄ → Hf(NMe₂)₃* + NMe₂*", "doubts": ["Some of these results are doubtful; see the notes after them."], "r²SCAN+rVV10": {"top_eV": -3.58, "reaction_energy_eV": -4.24}, "notes_on_the_results": {"doubts": ["At 250 °C its product mostly falls back.", "One of its bonds parts where no saddle was located, so its saddle is that of another stage."]}}]}, "Si₃N₄": {"cell": "1.16 nm², 105 atoms before the gas, 1×1 k-points and 510 eV", "doubts": ["Some of these results are doubtful; see the notes after them."], "whole_molecule": {"held_by": "1 bond between its N and the face's Si and 2 bonds between its Hf and the face's N", "shortest_distances_Å": {"its N to the face's Si": 1.94, "its Hf to the face's N": 2.43}, "its_most_stretched_bond": "Hf–N, by 20%", "bader_charge_of_the_bound_molecule_e": -0.08, "binding_energy_eV": {"r²SCAN+rVV10": -1.25, "rev-vdW-DF2": -0.98, "optB88-vdW": -1.29, "HSE06-D3(BJ)": -1.34, "ωB97M-V": -1.46, "spread": "0.48 eV (38%)"}, "vibrations": "calculated", "desorption": {"log10_prefactor_per_second_at_250_C": 23.6, "log10_rate_constant_per_second": {"r²SCAN+rVV10": [10.5, 13.0, "at once"], "rev-vdW-DF2": ["at once", "at once", "at once"], "optB88-vdW": [9.9, 12.6, "at once"], "HSE06-D3(BJ)": [9.3, 12.1, "at once"], "ωB97M-V": [7.9, 10.9, 13.0]}}}, "fastest_reaction_by_r²SCAN+rVV10_at_250_C": {"equation": "N–H* + Hf(NMe₂)₄ → N–Hf(NMe₂)₃* + HNMe₂", "doubts": ["Some of these results are doubtful; see the notes after them."], "sort": "exchange of its NMe₂ with the face's N–H", "lengths_at_its_top_Å": {"N–H, parting": 1.32, "H–N, forming": 1.27, "Hf–N, forming": 2.56}, "barrier_eV": {"r²SCAN+rVV10": 0.34, "rev-vdW-DF2": 0.35, "optB88-vdW": 0.35, "HSE06-D3(BJ)": 0.41, "ωB97M-V": 0.47, "spread": "0.13 eV (38%)"}, "top_eV": {"r²SCAN+rVV10": -0.91, "rev-vdW-DF2": -0.63, "optB88-vdW": -0.94, "HSE06-D3(BJ)": -0.93, "ωB97M-V": -0.99, "spread": "0.36 eV (40%)"}, "reaction_energy_with_the_by_product_in_the_gas_eV": {"r²SCAN+rVV10": -0.33, "rev-vdW-DF2": -0.21, "optB88-vdW": -0.4, "HSE06-D3(BJ)": -0.52, "ωB97M-V": -0.39, "spread": "0.31 eV (94%)"}, "the_same_with_the_product_settled_to_a_lower_form_which_the_rates_do_not_use_eV": {"r²SCAN+rVV10": -1.11, "rev-vdW-DF2": -0.92, "optB88-vdW": -1.14, "HSE06-D3(BJ)": -1.28, "ωB97M-V": -1.27, "spread": "0.36 eV (32%)"}, "desorption_barrier_of_the_by_product_eV": {"r²SCAN+rVV10": 0.65, "rev-vdW-DF2": 0.51, "optB88-vdW": 0.64, "HSE06-D3(BJ)": 0.53, "ωB97M-V": 0.73, "spread": "0.22 eV (34%)"}, "vibrations": "calculated", "log10_prefactor_per_second_at_250_C": 13.1, "notes_on_the_results": {"doubts": ["A neighbouring proton served, and at the path's end its group hasn't got the reacting group's own in return.", "On its path the molecule comes near its periodic image, so the values include that contact."]}}, "log10_rate_of_the_fastest_reaction_per_site_per_second": {"r²SCAN+rVV10": [3.3, 1.8, 0.5], "rev-vdW-DF2": [0.6, -0.8, -1.7], "optB88-vdW": [3.8, 2.1, 0.8], "HSE06-D3(BJ)": [3.8, 2.1, 0.7], "ωB97M-V": [3.9, 2.6, 1.1], "spread": [3.3, 3.4, 2.8]}, "other_reactions": [{"equation": "Hf(NMe₂)₄ → HfC₈H₂₄N₄*, with new covalent bonds, with further changes of bonds", "doubts": ["Some of these results are doubtful; see the notes after them."], "r²SCAN+rVV10": {"top_eV": 0.07, "reaction_energy_eV": -2.14}, "notes_on_the_results": {"doubts": ["Bonds other than its own changed too, and the energies include that.", "Its reaction energy is that of a lower form of the product, to which no way was calculated."]}}], "notes_on_the_results": {"doubts": ["The bound molecule has a bond far longer than in the gas (Hf–N, by 20%), so it's only loosely called whole."]}}}, "inhibitor_on_the_clean_surfaces": {"W(110)": {"cell": "1.13 nm², 64 atoms before the gas, 3×3 k-points and 510 eV", "whole_molecule": {"held_by": "6 bonds between its C and the face's W and 1 bond between its N and the face's W", "shortest_distances_Å": {"its C to the face's W": 2.19, "its N to the face's W": 2.21}, "its_most_stretched_bond": "C–C, by 9%", "bader_charge_of_the_bound_molecule_e": -1.1, "binding_energy_eV": {"r²SCAN+rVV10": -2.74, "rev-vdW-DF2": -2.37, "optB88-vdW": -2.19, "spread": "0.55 eV (20%)"}, "vibrations": "calculated", "desorption": {"log10_prefactor_per_second_at_250_C": 18.7, "log10_rate_constant_per_second": {"r²SCAN+rVV10": [-13.8, -7.6, -3.4], "rev-vdW-DF2": [-9.3, -4.0, -0.3], "optB88-vdW": [-7.2, -2.2, 1.1], "spread": [6.6, 5.4, 4.5]}}}, "fastest_reaction_by_r²SCAN+rVV10_at_250_C": {"equation": "pyrrole → C₄H₄N* + H*, by C–H scission", "doubts": ["Some of these results are doubtful; see the notes after them."], "sort": "scission of one of its C–H bonds", "lengths_at_its_top_Å": {"C–H, parting": 1.55}, "bader_charge_of_the_gas's_atoms_at_its_end_e": -1.67, "barrier_eV": {"r²SCAN+rVV10": 0.87, "rev-vdW-DF2": 0.87, "optB88-vdW": 0.93, "spread": "0.06 eV (7%)"}, "top_eV": {"r²SCAN+rVV10": -1.87, "rev-vdW-DF2": -1.5, "optB88-vdW": -1.26, "spread": "0.61 eV (33%)"}, "vibrations": "calculated", "log10_prefactor_per_second_at_250_C": 13.7, "notes_on_the_results": {"doubts": ["By r²SCAN+rVV10 at 250 °C its H could return within a second, so its rate holds only if that H is carried off."]}}, "log10_rate_of_the_fastest_reaction_per_site_per_second": {"r²SCAN+rVV10": [4.9, 5.4, 5.4], "rev-vdW-DF2": [4.9, 5.4, 5.4], "optB88-vdW": [4.2, 5.3, 5.4], "spread": [0.7, 0.1, 0.0]}, "other_reactions": [{"equation": "pyrrole → NC₄H₄* + H*, by N–H scission", "r²SCAN+rVV10": {"top_eV": -1.78}}]}, "Si₃N₄": {"cell": "1.16 nm², 105 atoms before the gas, 1×1 k-points and 510 eV", "whole_molecule": {"held_by": "1 hydrogen bond between its H and the face's N", "shortest_distances_Å": {"its H to the face's N": 2.07}, "bader_charge_of_the_bound_molecule_e": -0.03, "binding_energy_eV": {"r²SCAN+rVV10": -0.79, "rev-vdW-DF2": -0.72, "optB88-vdW": -0.82, "HSE06-D3(BJ)": -0.86, "ωB97M-V": -0.8, "spread": "0.14 eV (18%)"}, "vibrations": "calculated", "desorption": {"log10_prefactor_per_second_at_250_C": 16.2, "log10_rate_constant_per_second": {"r²SCAN+rVV10": [8.0, 9.6, 10.6], "rev-vdW-DF2": [8.8, 10.3, 11.2], "optB88-vdW": [7.7, 9.3, 10.4], "HSE06-D3(BJ)": [7.2, 8.9, 10.1], "ωB97M-V": [7.9, 9.5, 10.5], "spread": [1.6, 1.4, 1.1]}}}, "fastest_reaction_by_r²SCAN+rVV10_at_250_C": {"equation": "pyrrole → NC₄H₄* + H*, by N–H scission, opening one of the face's Si–N bonds", "doubts": ["Its top is the highest structure on the lowest way through all that DFT's search calculated, and may be no true saddle.", "Where a top has no imaginary vibration, its softest one is taken as the reaction's.", "Some of these results are doubtful; see the notes after them."], "sort": "scission of its N–H bond", "lengths_at_its_top_Å": {"N–H, parting": 2.75, "N–Si, parting": 1.87, "H–N, forming": 1.02, "N–Si, forming": 2.72}, "bader_charge_of_the_gas's_atoms_at_its_end_e": -0.45, "barrier_eV": {"r²SCAN+rVV10": 1.15, "rev-vdW-DF2": 1.14, "optB88-vdW": 1.16, "HSE06-D3(BJ)": 1.16, "ωB97M-V": 1.11, "spread": "0.05 eV (4%)"}, "top_eV": {"r²SCAN+rVV10": 0.35, "rev-vdW-DF2": 0.42, "optB88-vdW": 0.34, "HSE06-D3(BJ)": 0.3, "ωB97M-V": 0.31, "spread": "0.12 eV (34%)"}, "vibrations": "calculated", "notes_on_the_results": {"doubts": ["An approximate top stands in for its transition state, so its rate is rough. By r²SCAN+rVV10 at 250 °C its product mostly falls back, so its rate rests on the assumed further step, and would be higher if that is quicker.", "Its top has no imaginary vibration among the atoms that were moved, so it's very flat, or needs more of the face to move."]}}, "log10_rate_of_the_fastest_reaction_per_site_per_second": {"r²SCAN+rVV10": [-4.8, -5.9, -6.8], "rev-vdW-DF2": [-5.9, -7.0, -7.1], "optB88-vdW": [-4.5, -5.5, -6.2], "HSE06-D3(BJ)": [-4.5, -5.8, -6.6], "ωB97M-V": [-4.4, -5.7, -6.6], "spread": [1.5, 1.5, 0.9]}, "other_reactions": [{"equation": "NH₂* + pyrrole → NC₄H₄* + NH₃", "r²SCAN+rVV10": {"top_eV": 0.83, "reaction_energy_with_the_by_product_in_the_gas_eV": -0.33}}]}}, "inhibitor_layers": {"W(110)": {"form": "a layer of C₄H₄N from pyrrole, held by C–W and N–W bonds (pyrrole → C₄H₄N* + ½ H₂)", "molecules_in_the_cell": 7, "molecules_per_nm2": 4.7, "height_Å": 4.0, "bonds_to_the_face": {"C–W": {"for_each_molecule": 5.0, "mean_Å": 2.38}, "N–W": {"for_each_molecule": 0.6, "mean_Å": 2.09}}, "share_of_the_face_hidden_from_above": 0.97, "widest_opening_from_above_Å": 0.9, "widest_opening_with_one_missing_Å": 3.0, "energy_of_adding_the_first_eV": {"r²SCAN+rVV10": -2.07, "rev-vdW-DF2": -1.82, "optB88-vdW": -1.7, "spread": "0.37 eV (18%)"}, "loss_by_H₂O": {"equation": "C₄H₄N* + H₂O → pyrrole + OH*", "doubts": ["Some of these results are doubtful; see the notes after them."], "top_eV": {"r²SCAN+rVV10": 0.21, "rev-vdW-DF2": 0.3, "optB88-vdW": 0.36, "spread": "0.15 eV (71%)"}, "reaction_energy_with_the_by_product_in_the_gas_eV": {"r²SCAN+rVV10": 0.47, "rev-vdW-DF2": 0.2, "optB88-vdW": -0.04, "spread": "0.51 eV (109%)"}, "vibrations": "calculated", "log10_rate_per_molecule_per_second": {"r²SCAN+rVV10": [-0.9, -0.3, -0.1], "rev-vdW-DF2": [-1.7, -1.1, -0.7], "optB88-vdW": [-2.4, -1.7, -1.2], "spread": [1.5, 1.4, 1.1]}, "notes_on_the_results": {"doubts": ["The layer is crowded, in that its weakest molecule gains 1.8 eV less than a lone one in r²SCAN+rVV10. Any one molecule's loss can relieve that, so a fast loss may only thin the layer."]}}, "notes_on_the_results": {"doubts": ["At 200 °C, with the inhibitor at 100 Pa and what it gives off at 0.1 Pa, this layer's free energy is about 0.3 eV a cell above that of a layer of 6 molecules, by r²SCAN+rVV10 and a lone molecule's thermal terms. So it would fill only with more of the inhibitor, or less of that gas."]}}, "Si₃N₄": {"form": "a layer of C₄H₄N and H from pyrrole, held by N–Si bonds, in which each molecule has opened one of the face's own bonds (pyrrole → C₄H₄N* + H*)", "doubts": ["Some of these results are doubtful; see the notes after them."], "molecules_in_the_cell": 2, "molecules_per_nm2": 1.7, "height_Å": 3.8, "bonds_to_the_face": {"N–Si": {"for_each_molecule": 1.0, "mean_Å": 1.76}}, "share_of_the_face_hidden_from_above": 0.4, "widest_opening_from_above_Å": 6.9, "widest_opening_with_one_missing_Å": 8.5, "face's_protons_left_in_the_cell": {"N–H": 17}, "energy_of_adding_the_first_eV": {"r²SCAN+rVV10": -2.04, "rev-vdW-DF2": -1.89, "optB88-vdW": -2.06, "HSE06-D3(BJ)": -1.98, "ωB97M-V": -2.02, "spread": "0.17 eV (8%)"}, "notes_on_the_results": {"doubts": ["By r²SCAN+rVV10 this form wouldn't be taken up in 100 s at 100 Pa and then stay for a second, between 100 and 300 °C, so the layer may not form.", "The layer that we call full hides 40% of the face, not counting the face's own groups, and has an opening 6.9 Å wide. One more molecule can be added, and only our criterion on its energy stops the layer there.", "Its first molecule's energy is -2.04 eV in r²SCAN+rVV10, where the separate calculation of its reactions on the clean face gave -0.69, at another site or in another pose or cell."]}}}, "precursor_on_a_full_layer": {"W(110)": {"cell": "1.48 nm², with 147 atoms in the slab and its layer, 2×2 k-points and a cutoff of 510 eV", "whole_molecule": {"held_by": "no bond or hydrogen bond, going by distances", "shortest_distances_Å": {"its H to an inhibitor's H": 2.02}, "height_of_its_Hf_above_the_undisturbed_layer's_highest_heavy_atom_Å": 1.2, "bader_charge_of_the_bound_molecule_e": 0.0, "binding_energy_eV": {"r²SCAN+rVV10": -1.12, "rev-vdW-DF2": -0.91, "optB88-vdW": -1.28, "spread": "0.37 eV (33%)"}, "vibrations": "estimated", "desorption": {"log10_prefactor_per_second_at_250_C": 19.1, "log10_rate_constant_per_second": {"r²SCAN+rVV10": [7.1, 9.4, 11.0], "rev-vdW-DF2": [9.6, 11.5, 12.7], "optB88-vdW": [5.2, 7.9, 9.7], "spread": [4.4, 3.6, 3.0]}}}, "fastest_reaction_by_r²SCAN+rVV10_at_250_C": {"equation": "[C₄H₃N]H* + Hf(NMe₂)₄ → [C₄H₃N]Hf(NMe₂)₃* + HNMe₂, where the inhibitor's group is in square brackets", "doubts": ["Some of these results are doubtful; see the notes after them."], "sort": "an attack at the inhibitor's own N–H", "lengths_at_its_top_Å": {"N–H, parting": 1.24, "H–N, forming": 1.41, "Hf–N, forming": 3.23}, "barrier_eV": {"r²SCAN+rVV10": 1.24, "rev-vdW-DF2": 1.29, "optB88-vdW": 1.58, "spread": "0.34 eV (27%)"}, "top_eV": {"r²SCAN+rVV10": 0.13, "rev-vdW-DF2": 0.38, "optB88-vdW": 0.31, "spread": "0.25 eV (192%)"}, "reaction_energy_with_the_by_product_in_the_gas_eV": {"r²SCAN+rVV10": 0.0, "rev-vdW-DF2": 0.31, "optB88-vdW": 0.3, "spread": "0.31 eV"}, "desorption_barrier_of_the_by_product_eV": {"r²SCAN+rVV10": 0.6, "rev-vdW-DF2": 0.51, "optB88-vdW": 0.65, "spread": "0.14 eV (23%)"}, "vibrations": "estimated", "log10_prefactor_per_second_at_250_C": 11.1, "notes_on_the_results": {"doubts": ["Its saddle wasn't followed down to the reactants and the products."]}}, "log10_rate_of_the_fastest_reaction_per_site_per_second": {"r²SCAN+rVV10": [-4.6, -4.5, -4.5], "rev-vdW-DF2": [-7.6, -7.0, -6.5], "optB88-vdW": [-6.8, -6.3, -5.9], "spread": [3.0, 2.5, 2.0]}, "other_reactions": [{"equation": "Hf(NMe₂)₄ → C₈H₂₃HfN₄* + H*, by C–H scission", "doubts": ["Some of these results are doubtful; see the notes after them."], "r²SCAN+rVV10": {"top_eV": 1.04, "reaction_energy_eV": -0.05}, "notes_on_the_results": {"doubts": ["Its saddle wasn't followed down to the reactants and the products.", "Its product has a HfC₈H₂₃N₄ with no bond to the face or the layer. Whether that would stay wasn't calculated."]}}]}, "Si₃N₄": "It wasn't calculated, since this layer isn't shown to stay at any of these temperatures, by any of the methods."}, "precursor_on_a_layer_with_one_molecule_missing": {"W(110)": {"cell": "1.48 nm², with 138 atoms in the slab and its layer, 2×2 k-points and a cutoff of 510 eV", "whole_molecule": {"held_by": "hydrogen bonding of its N to an inhibitor's H", "shortest_distances_Å": {"its N to an inhibitor's H": 2.4}, "height_of_its_Hf_above_the_undisturbed_layer's_highest_heavy_atom_Å": 1.1, "bader_charge_of_the_bound_molecule_e": -0.01, "binding_energy_eV": {"r²SCAN+rVV10": -1.18, "rev-vdW-DF2": -0.97, "optB88-vdW": -1.32, "spread": "0.35 eV (30%)"}, "vibrations": "estimated", "desorption": {"log10_prefactor_per_second_at_250_C": 19.1, "log10_rate_constant_per_second": {"r²SCAN+rVV10": [6.3, 8.8, 10.4], "rev-vdW-DF2": [8.9, 10.9, 12.2], "optB88-vdW": [4.7, 7.5, 9.3], "spread": [4.2, 3.4, 2.9]}}}, "fastest_reaction_by_r²SCAN+rVV10_at_250_C": {"equation": "[C₄H₃N]H* + Hf(NMe₂)₄ → [C₄H₃N]Hf(NMe₂)₃* + HNMe₂, where the inhibitor's group is in square brackets", "doubts": ["Some of these results are doubtful; see the notes after them."], "sort": "an attack at the inhibitor's own N–H", "lengths_at_its_top_Å": {"N–H, parting": 1.3, "H–N, forming": 1.3, "Hf–N, forming": 3.89}, "barrier_eV": {"r²SCAN+rVV10": 0.39, "rev-vdW-DF2": 0.4, "optB88-vdW": 0.49, "spread": "0.10 eV (26%)"}, "top_eV": {"r²SCAN+rVV10": -0.79, "rev-vdW-DF2": -0.57, "optB88-vdW": -0.83, "spread": "0.26 eV (33%)"}, "reaction_energy_with_the_by_product_in_the_gas_eV": {"r²SCAN+rVV10": -1.05, "rev-vdW-DF2": -0.75, "optB88-vdW": -0.94, "spread": "0.30 eV (29%)"}, "desorption_barrier_of_the_by_product_eV": {"r²SCAN+rVV10": 0.22, "rev-vdW-DF2": 0.12, "optB88-vdW": 0.24, "spread": "0.12 eV (55%)"}, "vibrations": "estimated", "log10_prefactor_per_second_at_250_C": 10.7, "notes_on_the_results": {"doubts": ["The search took the layer to a lower form. Relaxed alone in r²SCAN+rVV10, it lies 0.15 eV lower for the reaction's top, 0.15 eV lower for the products on the surface and 0.15 eV lower for the surface without what leaves, and those energies count from it. No barrier to the layer's change was calculated."]}}, "log10_rate_of_the_fastest_reaction_per_site_per_second": {"r²SCAN+rVV10": [4.1, 3.7, 2.6], "rev-vdW-DF2": [2.8, 1.0, -0.2], "optB88-vdW": [4.1, 3.7, 2.2], "spread": [1.3, 2.7, 2.8]}, "other_reactions": [{"equation": "Hf(NMe₂)₄ → C₈H₂₃HfN₄* + H*, by C–H scission", "r²SCAN+rVV10": {"top_eV": -0.39, "reaction_energy_eV": -0.7}}, {"equation": "Hf(NMe₂)₄ → Hf(NMe₂)₃* + NMe₂*", "r²SCAN+rVV10": {"reaction_energy_eV": 0.08}, "notes_on_the_results": {"doubts": ["At 250 °C its product mostly falls back.", "The search took the layer to a lower form. Relaxed alone in r²SCAN+rVV10, it lies 0.15 eV lower for the reaction's top, and that energy counts from it. No barrier to the layer's change was calculated."]}}]}, "Si₃N₄": "It wasn't calculated, since this layer isn't shown to stay at any of these temperatures, by any of the methods."}, "comparison": {"about": "These are calculated steps on ideal slabs, and no forecast of whether or where a film grows, even where the methods agree. A rule that we built on such steps called 22 of 50 published cases of selective deposition rightly (44%), where always saying “no selectivity” gets 25. What follows comes from the same states as the rates above. The precursor's uptake is how often an empty site gains it for at least a second. Where the bound molecule stays that long, every collision is assumed to count, less any that a calculated saddle before that state turns back. Otherwise it's the collisions times the chance of its likeliest reaction that leaves its central atom there. It has a range where a product can fall back or carry that atom off, or where the whole molecule, if it ignored its neighbours, would fill most sites but leaves within a second, as the further step that uses that state up takes a second or no time. Where r²SCAN+rVV10 has a by-product leave within that second, its calculated exit is the further step, and gives no range. By our own criterion the inhibitor stays where a lone molecule takes the layer's form within 100 s at 100 Pa, and then can't return to the gas within a second. A form that loses an H to a metal, or an acidic one to a bare metallic nitride's N or a metal's adsorbed O (whose hop to the metal is assumed), stays instead unless it's over 0.2 eV uphill in free energy, with that H adsorbed or gone as H₂ at 0.1 Pa, and always where we lack the H's energy. The layer is then taken to be complete, unless heat removes one of its molecules, or takes one over the top of a scission on a metal (other than a β hydrogen's), within a second, which may only thin it, and the precursor then has no rate. Nor has it where a form that wouldn't last crosses such a top, or loses one of two fragments other than H, sooner than it returns to the gas. Otherwise, where no form stays the surface is taken to be clean, though a few molecules may still break there, and where only another form does, whose layer wasn't calculated, the precursor has no rate. A layer is full by our own cut-off on what a further molecule gains, and a missing molecule's site is as it was before the inhibitor came. Further bonds, cross-links and reactions of a molecule's leftover ligands are left out, and only a few sorts of loss were searched. A form that has given off a by-product is assumed not to return, though on a hydroxylated oxide it might, by taking a neighbouring OH's proton.", "the_inhibitor's_fate": {"W(110)": {"note": "These leave out its decomposition, which has no calculated rate.", "r²SCAN+rVV10": ["stays but may not fill its layer", "stays but may not fill its layer", "stays but may not fill its layer"], "rev-vdW-DF2": ["stays but may not fill its layer", "stays but may not fill its layer", "stays but may not fill its layer"], "optB88-vdW": ["stays unless it decomposes", "stays but may not fill its layer", "stays but may not fill its layer"]}, "Si₃N₄": {"r²SCAN+rVV10": ["doesn't stay by the paths that were found", "doesn't stay by the paths that were found", "doesn't stay by the paths that were found"], "rev-vdW-DF2": ["doesn't stay by the paths that were found", "doesn't stay by the paths that were found", "doesn't stay by the paths that were found"], "optB88-vdW": ["doesn't stay by the paths that were found", "doesn't stay by the paths that were found", "doesn't stay by the paths that were found"], "HSE06-D3(BJ)": ["doesn't stay by the paths that were found", "doesn't stay by the paths that were found", "doesn't stay by the paths that were found"], "ωB97M-V": ["doesn't stay by the paths that were found", "doesn't stay by the paths that were found", "doesn't stay by the paths that were found"]}}, "log10_of_the_precursor's_uptake_on_W(110)_over_that_on_Si₃N₄": {"without the inhibitor": {"r²SCAN+rVV10": [0.8, 2.3, 3.5], "rev-vdW-DF2": [3.5, 4.9, 5.8], "optB88-vdW": [0.3, 1.9, 3.3], "spread": [3.2, 3.0, 2.5]}}, "at_250_C": {"the inhibitor": "By r²SCAN+rVV10, on W(110) the inhibitor stays but may not fill its layer, and on Si₃N₄ it doesn't stay by the paths that were found. On W(110) H₂O removes a better-held molecule of the layer in about 10^0 s (C₄H₄N* + H₂O → pyrrole + OH*, +0.5 eV), which may only thin it, as it's crowded. What that leaves can differ from the calculated gap. On W(110) the full layer's free energy is about 0.4 eV a cell above that of 4 of its 7 molecules, with its by-product at 0.1 Pa, so it may not fill. On W(110) no rate is given for the layer's loss by heat. On Si₃N₄ the inhibitor's own barrier is rough, as its top is no saddle.", "without the inhibitor": "By r²SCAN+rVV10, on W(110) the precursor binds by 4.0 eV and stays, and is assumed to be taken up at every collision, which is an upper limit, as any barrier on its way in is left out. On Si₃N₄ the precursor is taken up by reacting (N–H* + Hf(NMe₂)₄ → N–Hf(NMe₂)₃* + HNMe₂), at about 10^2 s⁻¹. Its calculated uptake is at least tenfold faster on W(110) by all 3 methods. It's over 1 s⁻¹ on both by r²SCAN+rVV10 and optB88-vdW."}}, "run_times": {"about": "Measured hours of all the calculations that this pair draws on, most of which other records share. A card is a GPU.", "programs": ["dft", "dft", "PET-MAD-S 1.6.0", "simple-dftd3 1.7"], "r²SCAN+rVV10": {"core_hours": 1242.43}, "rev-vdW-DF2": {"core_hours": 158.99}, "optB88-vdW": {"core_hours": 187.28}, "HSE06-D3(BJ)": {"core_hours": 1.84, "card_hours": 0.11}, "ωB97M-V": {"core_hours": 4.37, "card_hours": 0.21}, "searches, and other runs": {"core_hours": 413.18, "card_hours": 0.24}}}